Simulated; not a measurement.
{"formula": "Mg3TiO2(BO3)2", "space_group": "Pmc2_1", "property": "Seebeck coefficient against doping and temperature", "of": {"carriers": "holes"}, "method": {"name": "Boltzmann equation at a constant relaxation time, on r²SCAN's bands with spin–orbit coupling", "program": "The DFT code and BoltzTraP2 26.3.1", "known_error": "In our only tests with gaps over 1 eV in r²SCAN, on three oxides and TiCoSb, whose gaps reach 2.2 eV, it fell short of all 14 measured coefficients, typically by a third. Our checks add no k-points between the lines that a note describes, so a value can occasionally be off by several times what they show, above all where many bands cross near an edge, as in a supercell."}, "notes": ["Each mass is that of one parabolic band with as many holes and the same conductivity or Seebeck coefficient.", "The values without an axis are for grains of all orientations side by side.", "While one sign of carrier conducts, the coefficient depends on how the relaxation time changes with energy, and not on its length. The second set of values has scattering in proportion to the density of states, which in doped crystals missed measurements by more, nearly always falling short, and sometimes had the wrong sign.", "Doping only moves the Fermi level in the static crystal's bands, which is crude at 10²¹ per cm³. Phonon drag and polarons are left out, and whether the crystal can be so doped or so heated isn't calculated.", "The remaining notes are on the crystal's structure and ground state.", "The gap in r²SCAN is typically 20 to 30% too narrow, by our tests."], "caution": "Some of these results are doubtful; see the notes after them.", "structure": {"cell": {"a": 3.091, "b": 9.391, "c": 9.288}, "sites": [["Mg", "2a", 0, 0.0697, 0], ["Mg", "2a", 0, 0.3205, 0.4737], ["Mg", "2b", 0.5, 0.4355, 0.2045], ["Ti", "2b", 0.5, 0.184, 0.7091], ["B", "2a", 0, 0.3808, 0.9302], ["B", "2b", 0.5, 0.121, 0.2728], ["O", "2a", 0, 0.1299, 0.6026], ["O", "2a", 0, 0.2464, 0.8582], ["O", "2a", 0, 0.3833, 0.0746], ["O", "2a", 0, 0.4971, 0.3496], ["O", "2b", 0.5, 0.007, 0.8521], ["O", "2b", 0.5, 0.1114, 0.1278], ["O", "2b", 0.5, 0.2501, 0.3427], ["O", "2b", 0.5, 0.3555, 0.6241]], "relaxed_in": "r²SCAN", "starting_structure": "a calculated one from the Materials Project"}, "values": {"net_doping_per_cm3": [1e+18, 1e+19, 1e+20, 1e+21], "seebeck_coefficient_microvolt_per_K": {"300 K": [802, 604, 406, 211], "600 K": [839, 640, 442, 241], "900 K": [853, 654, 456, 255]}, "seebeck_coefficient_with_scattering_by_density_of_states_microvolt_per_K": {"300 K": [760, 562, 366, 191], "600 K": [845, 646, 448, 252], "900 K": [872, 674, 476, 277]}, "seebeck_coefficient_by_axis_microvolt_per_K": {"a": {"300 K": [809, 611, 413, 216], "600 K": [840, 642, 443, 241], "900 K": [849, 651, 452, 250]}, "b": {"300 K": [798, 600, 402, 211], "600 K": [840, 642, 443, 243], "900 K": [854, 656, 457, 256]}, "c": {"300 K": [802, 604, 405, 204], "600 K": [834, 636, 437, 236], "900 K": [854, 656, 457, 257]}}, "conductivity_over_relaxation_time_1e18_per_ohm_m_s": {"300 K": [0.0026, 0.026, 0.25, 2.4], "600 K": [0.002, 0.02, 0.2, 1.9], "900 K": [0.0016, 0.016, 0.16, 1.6]}, "conductivity_over_relaxation_time_by_axis_1e18_per_ohm_m_s": {"a": {"300 K": [0.0023, 0.023, 0.23, 2.2], "600 K": [0.0019, 0.019, 0.19, 1.8], "900 K": [0.0015, 0.015, 0.15, 1.5]}, "b": {"300 K": [0.0035, 0.035, 0.35, 3.2], "600 K": [0.0027, 0.027, 0.27, 2.6], "900 K": [0.0023, 0.023, 0.22, 2.2]}, "c": {"300 K": [0.0019, 0.019, 0.19, 1.8], "600 K": [0.0014, 0.014, 0.14, 1.3], "900 K": [0.0011, 0.011, 0.11, 1.1]}}, "fermi_level_below_the_valence_band_top_eV": {"300 K": [-0.18, -0.12, -0.06, 0.01], "600 K": [-0.41, -0.29, -0.17, -0.05], "900 K": [-0.65, -0.47, -0.29, -0.11]}, "conductivity_mass_in_electron_masses": {"300 K": [11, 11, 11, 12], "600 K": [14, 14, 14, 15], "900 K": [17, 17, 17, 18]}, "seebeck_mass_in_electron_masses": {"300 K": [11, 11, 11, 11], "600 K": [7.3, 7.2, 7.2, 6.8], "900 K": [5.4, 5.4, 5.4, 5.1]}, "highest_power_factor_over_relaxation_time_1e10_W_per_m_K2_s": {"300 K": 11, "600 K": 11, "900 K": 10}, "doping_at_that_power_factor_per_cm3": {"300 K": 1e+21, "600 K": 1e+21, "900 K": 1e+21}, "seebeck_coefficient_at_that_power_factor_microvolt_per_K": {"300 K": 211, "600 K": 241, "900 K": 255}, "gap_of_these_bands_eV": 2.81}, "ground_state": {"method": "r²SCAN", "program": "dft", "energy_above_hull_meV_per_atom": 10, "magnetic_order": "none"}, "notes_on_the_results": {"notes": ["The holes are so heavy that they may hop rather than move in bands, which the calculation assumes.", "The bands have a gap of 2.81 eV, against a gap of 2.81 eV without spin–orbit coupling.", "Within 0.3 eV of their top, the valence bands have maxima at Γ (one valley) and at the zone-boundary point k = (0, 0, 0.5) (one valley, 0.03 eV lower). Here k is in the reciprocal axes of the conventional cell. Valleys with a barrier of under 15 meV between them count as one. Where two bands cross, the interpolation can make the crossing look like a valley.", "The sums count the calculated bands' states within 1.2 eV of the band edges, with BoltzTraP2's limit on the Fermi function's argument (fd._FD_XMAX) set to 60. For the second set, our script finds the mean squared velocity at each energy in bins of 0.005 meV, on up to eight randomly shifted k-meshes.", "BoltzTraP2 interpolated the bands from 294 k-points that symmetry leaves distinct, and misses further points near the edges by about 1 meV. The crystal's lattice planes lie up to 9.4 Å apart, so each k-point near a band edge was put on a line of 12 across the zone, at right angles to those planes. As a check, the sums were repeated with lines of half as many, and with a Fourier series that is smoother from one line to the next, each time with other random shifts. That changes the given tables of Seebeck coefficients and conductivities by 2% or less, with a coefficient's size taken as at least 86 μV/K and at most 500.", "The highest power factor is sought among the dopings of 10¹⁷ to 10²¹ per cm³ that give the coefficient the carriers' own sign, and leave the Fermi level within 0.5 eV of the gap. At 300, 600 and 900 K it is still rising at one of those limits."]}, "run_times": {"this_property": ["r²SCAN+SOC single point with band energies, 2 runs (28 atoms, 32 k-points): 60 s (bands at 36 k-points) and 74 s (bands at 89 k-points) on 16 vCPUs (Intel Xeon).", "r²SCAN+SOC single point with band energies, 2 runs (28 atoms, 32 k-points): 3.0 min (bands at 103 k-points) and 3.5 min (bands at 104 k-points) on 16 vCPUs (Intel Xeon).", "BoltzTraP2, band interpolation and Boltzmann transport, 3 runs (28 atoms, 36 bands): from 29 s to 37 s (both of those: 294 irreducible k-points) on 4 vCPUs (AMD EPYC), summing to 1.7 min.", "BoltzTraP2, band interpolation and search for valleys (28 atoms, 36 bands, 93 irreducible k-points): 2 s on 4 vCPUs (AMD EPYC).", "Together these used 2.4 vCPU-hours."]}}